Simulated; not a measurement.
{"step": "Ni(iPr-amd)2* → Ni(CH3CH(CH3)NC(CH2)NCH(CH3)CH3)(iPr-amd)* + H*", "covered_by": "N(CH3)2*, 2 in the cell, or 1.3 a nm²", "abbreviations": {"iPr-amd": "N,N'-diisopropylacetamidinate, C8H17N2"}, "face": "NiSi(111)", "about": "Part of a network of reactions for the thermal atomic layer deposition of NiSi on itself. The slab was cut from the crystal at rev-vdW-DF2's lattice (a = 5.156, b = 3.364, c = 5.600 Å), and is 8.2 Å thick, with its lowest 57% of atoms held and Ni and Si outermost. In rev-vdW-DF2 it had the lowest surface energy, by only 1 to 3%, of 39 endings of 9 low-index faces that aren't polar, each in its smallest cell, at chemical potentials midway between those of the film's equilibria with its two neighbouring solids. In rev-vdW-DF2's tests of this slab with Cl, CO and an adatom, a finer k-mesh than the energies' moved an energy of adsorption by up to 0.01 eV (0.8%), a wider cell (where the site was the same) by 0.009 eV (0.7%), and more held layers by 0.03 eV (2.3%), where the percentages are of those energies' mean size.", "method": "Plane-wave PAW DFT in our DFT code. rev-vdW-DF2 made the structures and vibrations, from starts that learned potentials proposed, and r²SCAN+rVV10, optB88-vdW and RPBE are single points on those structures. optB88-vdW is close kin to rev-vdW-DF2, so their agreement shows little. RPBE has no dispersion, so it binds large fragments too weakly, to the slab and to each other. A star marks what is adsorbed. Energies are electronic, with no zero-point energy unless they say so. PET-MAD ran with D3 dispersion. The slab is Ni56Si64, with its lowest 68 atoms held, in a cell of 1.54 nm² by 27.5 Å, with a dipole correction. Its k-mesh is 2×2 shifted for structures and 3×3 shifted for energies, which are extrapolated from a Gaussian smearing of 0.2 eV. Each energy had a search for lower electronic states. rev-vdW-DF2's also tested for a magnet, and the other methods have spin only where it found one. In a bond or a structure the slab's atoms are marked (s) and the layer's (l), and z is from the slab's highest atom under the layer alone. Atoms count as bonded within 1.22 times the sum of their covalent radii plus 0.1 Å, and hollows of different stacking aren't told apart. Wavenumbers are with the slab held still, so by the reduced mass the stretch of a bond to one of its atoms is too low, by up to about half where that atom is much the lighter. The layer is held still too, so the stretch of a heavy atom's bond to one of its light atoms can be several times too low. The layer's copies are spectators, and whatever the equation names is added to them. Every structure has that same count, which stay whole on the slab but are arranged anew, and its energy is taken against the layer alone, as its own search arranged it, which needn't be the lowest way. What is added can squeeze the spectators into the rest of a small cell, which can cost more than on a wide face at this coverage. Only a metal atom that is added, bare or in a complex, may bond to spectators, and not if one of its ligands is their like. Any other bond to one counts as another species, and so as another step. Whether such a layer would form, or last at a process's temperature, isn't tested here. Each reactant and product is at its lowest found, in a cell of its own with the whole layer. But Ni(iPr-amd)2* was sought by landing the free molecule, so a lower form may lie behind a barrier. A path may pass through such a form, and the values still count from the given one.", "the_layer_alone_in_rev-vdW-DF2": {"copies_by_their_bonds": {"N to 1 Si": 2}}, "search": "The learned potential PET-MAD began 18 scans and 40 guesses with the bonds half made, tried tops in 112 further arrangements of the spectators, and refined the lowest. A further search put DFT's top on the clean face among the spectators. DFT tried only the lowest few paths, and a lower one may exist. Moves between sites, of the spectators too, are taken to be faster than the step.", "known_errors": ["Against 15 barriers of small molecules on Ru, Rh, Ir and NiAl, derived from measurements (three are those of functionals that match molecular beams, one of them RPBE), the mean absolute error was 0.41 eV (46% of the mean size) in rev-vdW-DF2, 0.50 (55%) in r²SCAN+rVV10, 0.35 (39%) in optB88-vdW and 0.16 (18%) in RPBE. On average rev-vdW-DF2 put the 7 from the gas 0.56 eV (77%) too low, the 5 splittings on the surface 0.29 eV (31%) too low and the 3 recombinations 0.28 eV (22%) too high. In rev-vdW-DF2, 29 differences between them of over 0.2 eV (0.87 on average) were 58% off, and 86% had the right sign. So rev-vdW-DF2 missed our pass mark (0.2 eV and 25%, with differences under 50% off and 85% right in sign). RPBE met it. Trends between faces are barely tested. No measured case had a halogen, a precursor or a large ligand, or was on Mo or a silicide.", "In all 26 whole reactions that were checked against tabulated enthalpies (of metal halides, carbonyls and RuO₄), all four methods put the way from the gaseous precursor to the film too far uphill, by a mean 1.6 to 1.9 eV a molecule (47% to 57% of the mean size). Their spread doesn't show this error, and how it's shared among the steps is unknown.", "That check is of clean faces. Among spectators only two values were checked, water's binding among O on Ru and CO's barrier to burning among O on Rh (with 0.44 of a layer, against the measured 0.5), and the mean absolute error was 0.18 eV (20% of the mean size) in rev-vdW-DF2, 0.33 (37%) in r²SCAN+rVV10, 0.18 (21%) in optB88-vdW and 0.27 (30%) in RPBE. These are too few for a pass.", "A lower arrangement may exist. A fragment that is no step's reactant has seldom had such a start.", "Of 161 random states and tops on covered faces, a search twice as long from another seed found one lower by over 0.1 eV for 29 (18%), by 1.12 eV at most, and only a higher one for 25. It found one for 1 of the 2 that had none.", "In 14 random cases with no spin in the narrower cells, VASP's r²SCAN+rVV10 gave the saddles' heights over their two ends within 0.008 eV of this program's on average (1.0% of their mean size), and 0.04 eV at worst."], "outcome": "The top is a saddle that was converged on DFT's forces, with a negative curvature along its mode. DFT relaxations from its two sides gave the structures before and after it. Those could stop at 0.05 eV/Å, so either may be a shelf and no true minimum.", "top_above_the_reactants_eV": {"covered": {"rev-vdW-DF2": 1.12, "r²SCAN+rVV10": 1.17, "optB88-vdW": 1.17, "RPBE": 1.35, "range": "0.23 eV, 19% of their mean size (0.05 eV without RPBE)"}, "clean": {"rev-vdW-DF2": 1.15, "r²SCAN+rVV10": 1.2, "optB88-vdW": 1.21, "RPBE": 1.39}}, "top_above_the_free_molecule_eV": {"covered": {"rev-vdW-DF2": -1.79, "r²SCAN+rVV10": -2.02, "optB88-vdW": -2.07, "RPBE": 2.65, "range": "4.72 eV, 221% of their mean size (0.28 eV without RPBE)", "signs": "differ, but only by RPBE's"}, "clean": {"rev-vdW-DF2": -2.42, "r²SCAN+rVV10": -2.68, "optB88-vdW": -2.59, "RPBE": 1.29}}, "rise_of_the_top_from_the_clean_face_eV": {"rev-vdW-DF2": 0.62, "r²SCAN+rVV10": 0.66, "optB88-vdW": 0.52, "RPBE": 1.36, "range": "0.84 eV, 106% of their mean size (0.14 eV without RPBE)", "signs": "agree"}, "entrance": "PET-MAD pressed the molecule through the layer onto the slab and lifted it off in several ways, and DFT relaxed only the highest point of the lowest one or two, with the height of its centre held and springs that keep its bonds from stretching far, which can raise it. A point whose layer then moved by over 0.8 Å is passed over, so the easiest way in may be lower. It lay 4.6 Å from the slab, and at -0.40 eV against the free molecule in rev-vdW-DF2. So no clear barrier over the gas was seen, but the potential may hide one further in. The layer moved by up to 0.5 Å in that relaxation, so a point further in may lie higher.", "rates": {"about": "By transition-state theory, at kT/h over the highest in free energy of the top and the two sides, with no tunnelling, diffusion or count of equivalent paths. Where two fragments meet, a constant is per site, and is to be multiplied by both coverages. The adsorbate's atoms vibrate harmonically on a rigid slab, with imaginary modes and those under 50 cm⁻¹ raised to that, which understates the entropy of what is loosely bound. They leave out the layer's own vibrations and the entropy of its arrangements. The products apart have no energy here, so no rise to them is counted.", "°C": [200, 300, 400], "forward": {"rev-vdW-DF2_zero_point_change_to_the_top_eV": -0.17, "rev-vdW-DF2_prefactor_over_the_top_at_300_°C_per_s": "1.9e+12", "log10_rate_constant_per_s": {"rev-vdW-DF2": [2.1, 4.0, 5.2], "r²SCAN+rVV10": [1.6, 3.5, 4.8], "optB88-vdW": [1.6, 3.5, 4.8], "RPBE": [-0.3, 1.9, 3.5], "range": [2.4, 2.1, 1.7], "range_without_RPBE": [0.5, 0.5, 0.4]}}, "from_the_gas": {"about": "Of an ideal gas that is trapped at every collision, and then either leaves or takes this step, on 15 sites a nm². It assumes a free way to where the path begins, which may be a ready hole in the layer, so the real chance may be orders of magnitude lower.", "collisions_per_site_and_s_at_10_Pa": [4400.0, 4000.0, 3700.0], "log10_chance_per_collision_if_the_way_in_is_free": {"rev-vdW-DF2": [0.0, 0.0, 0.0], "r²SCAN+rVV10": [0.0, 0.0, 0.0], "optB88-vdW": [0.0, 0.0, 0.0], "RPBE": [-37.4, -32.7, -29.3], "range": [37.4, 32.7, 29.3], "range_without_RPBE": [0.0, 0.0, 0.0]}}}, "in_rev-vdW-DF2": {"apart": {"Ni(iPr-amd)2*": "Ni to 2 Ni and 3 Si; N to 1 Si (×2)"}, "along_the_path": {"before": {"eV_against_the_top_on_the_structures_mesh": -1.12, "parting_C29–H32_Å": 1.1, "bonded": "Ni to 2 Ni and 3 Si; N to 1 Si (×2)"}, "top": {"eV_against_the_top_on_the_structures_mesh": 0.0, "parting_C29–H32_Å": 1.76, "bonded": "Ni to 2 Ni and 3 Si; N to 1 Si (×2); H to 1 Si; N to 1 Ni"}, "after": {"eV_against_the_top_on_the_structures_mesh": -0.4, "parting_C29–H32_Å": 2.83, "bonded": "Ni to 2 Ni and 3 Si; N to 1 Si (×2); H to 1 Si; N to 1 Ni"}}, "at_the_top": {"bonds_to_the_slab_Å": {"Ni1–Si(s)": [2.22, 2.23, 2.38], "Ni1–Ni(s)": [2.69, 2.74], "N7–Si(s)": [1.81], "H32–Si(s)": [1.62], "N34–Ni(s)": [2.21], "N45–Si(s)": [1.85]}, "own_bonds_Å": {"C2–C6": 1.5, "C6–N7": 1.41, "N7–C8": 1.49, "C8–C10": 1.53, "C8–C14": 1.53, "Ni1–N18": 2.11, "C6–N18": 1.3, "N18–C19": 1.49, "C19–C21": 1.53, "C19–C25": 1.54, "C29–C33": 1.41, "C33–N34": 1.35, "N34–C35": 1.48, "C35–C37": 1.52, "C35–C41": 1.54, "Ni1–N45": 2.14, "C33–N45": 1.43, "N45–C46": 1.5, "C46–C48": 1.53, "C46–C52": 1.53}, "bader_charge_e": -2.1, "bader_charges_e": {"Ni1": -0.01, "C2": 0.0, "C6": 0.98, "N7": -1.37, "C8": 0.34, "C10": 0.01, "C14": 0.02, "N18": -1.1, "C19": 0.31, "C21": 0.01, "C25": 0.02, "C29": -0.1, "C33": 0.78, "N34": -1.03, "C35": 0.33, "C37": 0.01, "C41": 0.02, "N45": -1.33, "C46": 0.33, "C48": 0.02, "C52": 0.01}, "work_function_eV": {"the_layer_alone": 4.3, "with_it": 3.53}, "wavenumbers_cm-1": "803i 53 71 72 83 93 104 105 112 115 122 128 143 151 156 160 171 173 177 182 188 201 205 215 222 230 246 248 267 272 275 281 291 296 304 306 313 333 368 390 398 412 419 420 436 450 463 484 493 549 553 571 599 657 671 675 767 796 797 819 834 859 868 883 892 898 901 907 910 913 921 928 932 938 962 964 1000 1018 1018 1086 1093 1096 1100 1103 1105 1119 1131 1142 1148 1152 1157 1217 1218 1257 1267 1282 1296 1299 1316 1325 1331 1340 1342 1343 1347 1353 1354 1358 1363 1365 1370 1394 1406 1408 1413 1419 1423 1424 1428 1431 1434 1436 1438 1446 1449 1451 1452 1456 1458 1462 1469 1557 2803 2858 2925 2926 2932 2939 2944 2946 2946 2946 2950 2952 2971 2984 2992 2993 2998 3004 3006 3009 3014 3014 3015 3016 3026 3029 3029 3029 3035 3043 3055 3077 3169", "to_the_nearest_spectators_Å": ["H11–H(l) 2.17", "H12–H(l) 2.23"], "structure_Å": "Ni1 0.00 0.00 1.03; C2 2.87 2.41 2.77; H3 2.45 3.42 2.70; H4 3.74 2.34 2.10; H5 3.23 2.26 3.80; C6 1.86 1.37 2.37; N7 2.33 0.15 1.84; C8 3.07 -0.73 2.80; H9 3.11 -1.71 2.28; C10 4.51 -0.30 3.09; H11 5.00 -1.09 3.69; H12 5.07 -0.17 2.16; H13 4.55 0.62 3.68; C14 2.27 -0.90 4.09; H15 1.25 -1.24 3.87; H16 2.76 -1.64 4.74; H17 2.21 0.05 4.65; N18 0.57 1.50 2.40; C19 -0.01 2.75 2.99; H20 0.40 3.60 2.42; C21 -1.53 2.82 2.88; H22 -1.90 2.55 1.88; H23 -2.02 2.18 3.63; H24 -1.84 3.86 3.06; C25 0.35 2.89 4.48; H26 -0.02 2.01 5.04; H27 1.42 2.99 4.67; H28 -0.16 3.78 4.88; C29 -2.01 -3.47 2.85; H30 -1.77 -4.52 3.05; H31 -2.84 -3.07 3.43; H32 -3.20 -3.52 1.55; C33 -1.02 -2.62 2.32; N34 0.26 -2.94 2.05; C35 0.75 -4.18 2.70; H36 0.17 -5.05 2.30; C37 2.22 -4.43 2.40; H38 2.44 -4.43 1.33; H39 2.51 -5.41 2.81; H40 2.85 -3.66 2.87; C41 0.61 -4.17 4.23; H42 1.31 -3.45 4.67; H43 -0.40 -3.92 4.58; H44 0.86 -5.17 4.62; N45 -1.45 -1.35 1.83; C46 -2.38 -0.52 2.67; H47 -2.33 0.47 2.19; C48 -1.82 -0.40 4.09; H49 -1.83 -1.38 4.60; H50 -0.79 -0.02 4.08; H51 -2.45 0.29 4.68; C52 -3.86 -0.90 2.69; H53 -4.10 -1.68 3.43; H54 -4.21 -1.22 1.70; H55 -4.44 0.00 2.97; Ni(s) 0.48 -0.05 -1.62; Si(s) -0.65 1.55 -0.42; Si(s) -1.38 -1.41 -0.02; Ni(s) 0.82 -2.39 -0.02; Si(s) 2.17 -0.27 0.09; Si(s) -3.64 -3.56 -0.01; H(l) 5.83 -3.07 3.38; H(l) 6.65 1.40 2.16"}}, "notes": ["In RPBE the reactant lies above the free molecule at this structure, so barriers and rates from that state mean little there."], "run_times": ["a search for a fragment's layers with the learned potential PET-MAD (228 atoms): 10,190 s on 16 vCPUs (Intel Xeon).", "anneals by molecular dynamics, and relaxations with a learned potential, and not DFT (138 atoms): 122 s on one shared H100.", "relaxations with a learned potential, and not DFT (138 atoms): 2 s on one shared H100.", "rev-vdW-DF2 relaxation of a slab in our DFT code, 4 runs (138 atoms): 197 to 777 s each on 16 vCPUs (AMD EPYC, Intel Xeon).", "rev-vdW-DF2 single point on a slab in our DFT code, with a search for lower electronic states, 4 runs (138 to 193 atoms): 160 to 3,276 s each on 16 vCPUs (AMD EPYC, Intel Xeon).", "a search for a fragment's poses with the learned potential PET-MAD (175 atoms): 8,866 s on 16 vCPUs (Intel Xeon).", "a search for a step's saddles with the learned potential PET-MAD, 3 runs (175 to 193 atoms): 888 to 2,733 s each on 16 vCPUs (AMD EPYC, Intel Xeon).", "a search for a fragment's poses among spectators with the learned potential PET-MAD (193 atoms): 2,820 s on 16 vCPUs (AMD EPYC).", "rev-vdW-DF2 search for a saddle and its ends in our DFT code, with the learned potential PET-MAD choosing the steps, 3 runs (193 atoms): 979 to 12,700 s each on 16 vCPUs (AMD EPYC, Intel Xeon).", "r²SCAN+rVV10 single point on a slab in our DFT code, with a search for lower electronic states, 2 runs (138 to 193 atoms): 433 to 1,421 s each on 16 vCPUs (AMD EPYC, Intel Xeon).", "optB88-vdW single point on a slab in our DFT code, with a search for lower electronic states, 2 runs (138 to 193 atoms): 108 to 138 s each on 16 vCPUs (AMD EPYC, Intel Xeon).", "RPBE single point on a slab in our DFT code, with a search for lower electronic states, 2 runs (138 to 193 atoms): 141 to 176 s each on 16 vCPUs (Intel Xeon).", "rev-vdW-DF2 force constants of an adsorbate by finite differences in our DFT code, 10 runs (193 atoms): 1,331 to 2,849 s each on 16 vCPUs (AMD EPYC, Intel Xeon)."]}